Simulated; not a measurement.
{"formula": "GdCrO4", "space_group": "I4_122", "property": "dielectric response", "method": {"name": "r²SCAN+U (U = 1 eV on Cr) finite displacements for the vibrations and the Born charges, by forces and Berry phases, and HSE06 perturbation theory for the electronic permittivity, at 0 K, in its magnetic order", "program": "dft", "known_error": "In our tests of this method on magnetic insulators in which HSE06 gave a value, most of them with a U, the electronic permittivity was typically 5% from the measured one (12 crystals, whose mean errors reached 10%), and the static one typically 7% (15, many measured at room temperature, whose mean errors reached 21%)."}, "notes": ["Perturbation theory here doesn't take r²SCAN with spin, so the electronic permittivity is HSE06's, on the same structure.", "The indices and the reflectance, at normal incidence, hold well below the gap and above the vibrations, and the polarisability is by Clausius and Mossotti's relation. A single permittivity is a mean over directions, and the single index and the reflectance follow from the mean electronic permittivity. The principal indices are listed lowest first, and the birefringence is their spread.", "Tensors have x along a and y in the plane of a and b, and a Born tensor is that of the atom at its site's listed position, with a row for each direction of the field.", "The listed frequencies are harmonic, at Γ and transverse, with each degenerate set given once. Stability away from Γ wasn't calculated.", "The static permittivity is for a cell that keeps its shape, so it leaves out any part from a piezoelectric strain.", "The remaining notes are on the crystal's structure and ground state.", "In our tests on oxides, the gap in r²SCAN with a U missed measured ones by 0.5 eV on average, and was about as often too wide as too narrow.", "r²SCAN+U can choose the wrong magnetic order, or give one to a crystal that really has none.", "With a U, an order of the d orbitals can distort a crystal far more than it really does."], "caution": "Some of these results are doubtful; see the notes after them.", "values": {"static_permittivity": 13.7, "electronic_permittivity": 4.13, "ionic_permittivity": 9.61, "refractive_index": 2.03, "principal_refractive_indices": [1.957, 1.957, 2.172], "birefringence": 0.216, "reflectance_below_the_gap": 0.116, "electronic_polarisability_Å3_per_formula_unit": 9.94, "static_permittivity_tensor": [[10.5, 0, 0], [0, 10.5, 0], [0, 0, 20.2]], "electronic_permittivity_tensor": [[3.83, 0, 0], [0, 3.83, 0], [0, 0, 4.72]], "born_charges_e": [{"site": "Gd", "mean": 4.58, "tensor": [[4.26, -0.36, 0], [-0.36, 4.26, 0], [0, 0, 5.2]]}, {"site": "Cr", "mean": 3.92, "tensor": [[3.25, 0.76, 0], [0.76, 3.25, 0], [0, 0, 5.27]]}, {"site": "O", "mean": -2.12, "tensor": [[-0.79, 0.32, 0.12], [0.16, -2.97, -1.18], [-0.08, -1.14, -2.62]]}], "infrared_active_frequencies_cm-1": [110, 152, 172, 173, 197, 240, 270, 296, 378, 395, 750, 785, 846], "permittivity_that_each_adds": [0.19, 0.12, 2.71, 0.16, 4.24, 0.01, 0.42, 0.03, 0.04, 0.17, 0.81, 0.57, 0.15], "other_optical_frequencies_cm-1": [85, 122, 245, 249, 314, 375, 422, 439, 785, 799, 884], "highest_polar_longitudinal_frequency_cm-1": 939}, "structure": {"cell": {"a": 7.195, "c": 6.306}, "sites": [["Gd", "4a", 0, 0, 0], ["Cr", "4b", 0, 0, 0.5], ["O", "16g", 0.0051, 0.6812, 0.9217]], "relaxed_in": "r²SCAN+U (U = 1 eV on Cr)", "starting_structure": "a measured one from the Crystallography Open Database"}, "ground_state": {"method": "r²SCAN+U", "program": "dft", "energy_above_hull_meV_per_atom": 0, "magnetic_order": "ferromagnetic"}, "notes_on_the_results": {"notes": ["Of the 9.61 that the ions add to the mean permittivity, 4.24 comes from the vibration at 197 cm⁻¹ (kinetic energy 56% O and 37% Gd), 2.71 from that at 172 cm⁻¹ (37% Gd, 35% O and 27% Cr) and 0.81 from that at 750 cm⁻¹ (74% O and 26% Cr). The lowest vibration that adds 0.1 or more is at 110 cm⁻¹ (72% Gd, 17% Cr and 11% O), and adds 0.19. The polar vibrations' mean frequency, weighted by what each adds and taken over inverse squares, is 201 cm⁻¹.", "The lowest optical vibration's kinetic energy is 99% O, and the highest one's 100% O.", "Where the gap without exact exchange is narrow or closed, as it is here, HSE06's electronic permittivity can be far off.", "For comparison, the crystal was relaxed again and calculated wholly in PBEsol, with a U of 2.8 eV on Cr. Its volume there is 1.5% smaller. Its gap on the k-mesh is then 0.36 eV. That gives a mean electronic permittivity of 6.81 and a static one of 17.2, with the lowest vibration at 82 cm⁻¹. That relaxation, and any run in PBEsol with phonons or Berry phases, count in this record's times, but not in its values.", "The remaining notes are on the crystal's structure and ground state.", "The crystal's structure is within 0.1 Å of space group I4_1/amd.", "The crystal's relaxation began in space group I4_1/amd with 12 atoms in the primitive cell, and didn't keep that symmetry.", "Learned potentials relaxed some other structures of this formula and put them higher, and DFT didn't calculate them, so one may still be lower."]}, "run_times": {"this_property": ["r²SCAN+U finite-difference Γ-point phonons with their ground state (12 atoms, 256 k-points, spin-polarised): 4.3 min on 16 vCPUs (AMD EPYC).", "r²SCAN+U single point with Berry-phase polarisation (12 atoms, 7×7×7 k-mesh, spin-polarised): 43 s on 4 vCPUs (AMD EPYC).", "r²SCAN+U single point with Berry-phase polarisation, 10 runs (12 atoms, 7×7×7 k-mesh, spin-polarised): 28 to 59 s each on 16 vCPUs (AMD EPYC), summing to 8.0 min.", "HSE06 single point (12 atoms, 45 k-points, spin-polarised): 1.8 min on 16 vCPUs (AMD EPYC).", "HSE06 DFPT permittivity and Born charges with their ground state (12 atoms, 45 k-points, further k-points of its own for the field's response, spin-polarised): 2.7 min on 32 vCPUs (AMD EPYC).", "PBEsol+U single point, 5 runs (12 atoms, spin-polarised): from 8 s (32 k-points, light settings) to 22 s (256 k-points) on 4 vCPUs (AMD EPYC), summing to 59 s.", "PBEsol+U search for the lowest filling of the orbitals, 2 runs (12 atoms, 3×3×3 k-mesh, spin-polarised, light settings): 10 s to 1.7 min each on 4 vCPUs (AMD EPYC).", "PBEsol+U relaxation (12 atoms, 5×5×5 k-mesh, spin-polarised, 8 steps): 36 s on 4 vCPUs (AMD EPYC).", "PBEsol+U relaxation (12 atoms, 256 k-points, spin-polarised, 2 steps): 15 s on 16 vCPUs (AMD EPYC).", "PBEsol+U single point with band energies (12 atoms, 256 k-points, bands at 97 k-points, spin-polarised): 15 s on 16 vCPUs (AMD EPYC).", "PBEsol+U single point with band energies, 2 runs (12 atoms, 256 k-points, spin-polarised): 31 s (bands at 36 k-points) and 32 s (bands at 20 k-points) on 4 vCPUs (AMD EPYC).", "PBEsol+U DFPT Γ-point phonons, permittivity and Born charges with their ground state (12 atoms, 256 k-points, further k-points of its own for the field's response, spin-polarised): 2.5 min on 16 vCPUs (AMD EPYC).", "Together these used 6.3 vCPU-hours."]}}